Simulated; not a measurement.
{"film": "amorphous InGaZnO₄ (cooled at 270 K/ps)", "defect": "an oxygen vacancy", "series": "Oxygen vacancies in amorphous InGaZnO₄ (cooled at 270 K/ps), from site to site", "method": "Plane-wave PAW DFT in our DFT code, at the one k-point (¼, ¼, ¼) and at the film's own fixed lattice. r²SCAN found the structures, with the middle of a smooth cutoff at 330 eV in the searches and then at 540 eV. HSE06, DD-PBE0 and HISS are single points at those structures, at 510 eV. DD-PBE0 has 1/ε∞ = 0.279 of exact exchange, by the film's calculated ε∞, and HISS is a double range-separated hybrid. An even number of electrons was relaxed without spin, and then tested for a lower magnetic state in r²SCAN, but in the hybrids only at saddles with a narrow gap. \"HSE06, relaxed\" is no single point, but has each structure converged again in HSE06. At each charge DFT relaxed starting structures about the site, and for a full shell that stayed there a learned potential proposed more. The lowest form at the site was taken, which needn't be the lowest in the cell. Where hops were searched, it then settled, step by step, into any lower minimum that it reaches with its electrons kept, either over less than 0.2 eV or, if that minimum is no hop away, by a way no higher than its lowest hop. Values are for the settled form unless they say otherwise. A vacancy lies at that O site of the perfect film which is left over when all O are matched to those by the least movement, so it can move while trapped electrons stay on some of the same metals. An ionised one often settles at another site, and its main level then includes that move. Annealing, which wasn't done, would let an ionised one find lower sites and the glass close up further about it, and so raise its levels. A formation energy has the Fermi level at the conduction edge, counts O from ½O₂ and H from ½H₂ at rest, and has Kumagai and Oba's correction for a charge's images. A level (q/q′) is the Fermi level at which those charges tie. Levels are counted from the same method's conduction edge in the perfect cell, with its atoms at rest, so a negative one is in the gap and a positive one in the band. That edge is at Γ, from a 2×2×2 mesh. Electrons that spread over more than a quarter of the atoms are the band's, and give no value. Atoms' shares and charges, lengths and harmonic wavenumbers are r²SCAN's. A free energy adds the ideal gas and three modes for each atom that comes or goes, and no other change in the film's vibrations or edges. To see whether the glass itself had relaxed, each full shell's form was undone, with any missing O put back in the best of up to 25 holes. A form one hop away wasn't, and may include such a gain. It's the end of one of the lowest few hops, and others may end lower. In, Ga and Zn count as bonded to O within 2.65, 2.35 and 2.5 Å, and to H within 2.45, 2.2 and 2.25. A bond to O is broken or made if it passes that by 0.15 Å on both sides. Coordinates are in Å from the O, the vacant site, the H or the middle of two H.", "film's_making": "The film is modelled by 8 cubic, periodic and stoichiometric cells of 168 atoms, with no surface and no hydrogen of their own. A learned potential cooled each from a melt, at 270 K/ps from 1,900 to 700 K, at no pressure. r²SCAN relaxed the cells to zero pressure, though a cube keeps a shear stress of about 1 GPa, and aged them: it put a vacancy (neutral, and +2) or a proton at each O, or a hydride beside each metal atom, relaxed, undid that and relaxed again, and kept any form that was over 0.04 eV lower with no O–O or metal–metal bond. A wider search can still find lower ones. A sputtered or ALD film isn't made so, and its structure may differ.", "known_errors": "At 34 sites r²SCAN's search was repeated with twice the effort and another seed. Of their 60 forms, 49 kept their energy within 0.05 eV. Seven came out lower, by up to 0.4 eV (about 30% of r²SCAN's gap), and four higher, by up to 0.75. Forms in five compositions were relaxed again in cells eight times as large, in r²SCAN at the lower cutoff and with no new search. Some bare vacancies then gave their electrons to the band, and fell by 0.4 to 1.5 eV (30% of r²SCAN's gap or more), so the small cell can hold forms that a film wouldn't. They were all three neutral ones whose filled level lay within 0.3 eV of the conduction edge, three of 13 from there to 0.7, and seven of nine at +1 within 0.6, but none of 13 deeper forms. With electrons kept at the defect, 39 levels moved by 0.05 eV (root mean square; 4% of that gap), and 81 formation energies by 0.06, but 20 others, in which more than five atoms move over 0.5 Å, by 0.18 (15%). At the same structures, 16 r²SCAN levels differed in VASP by 0.04 eV, and 40 formation energies by 0.07 (root mean squares; 3 and 5% of the gap). From each method's conduction edge, 29 levels lay on average 0.57 eV higher in r²SCAN than in the RPA with G₀W₀'s edge, and 0.40 higher in HSE06 (19 and 14% of G₀W₀'s gap). DD-PBE0's and HISS's differed from the RPA's by 2 and 5% of it (root mean squares), though their gaps are 17% wider. Where the ionised vacancy barely stays at its site, how far it settles depends on the search. ", "lab_check": "We found no measured thermodynamic level or formation energy of this defect in an amorphous film, so those and their trends with composition are unchecked. In crystalline ZnO, each method makes the vacancy deep, with no stable +1 charge, as is observed. Its filled level's depth there was 32% (1.0 eV) less than its absorption peak's energy in HSE06, which misses our bar of 0.8 eV, and 9 to 11% less in DD-PBE0 and HISS. With no bar set, 53 neutral vacancies' filled levels in amorphous InGaZnO₄ were compared with the mean optical depths of states in two sorts of transistor, which were put down to vacancies only by comparison with DFT. On average HSE06's were 17 and 31% too shallow, DD-PBE0's 36 and 13% too deep, and HISS's within 15%. HSE06's gap of amorphous InGaZnO₄ is 21% under measured ones, and DD-PBE0's and HISS's are 8 to 9% over.", "cell": {"atoms": "In24 Ga24 Zn24 O96", "side_Å": 13.06, "film's_density_g/cm³": 5.75}, "site": "cell 1, site 158 (In2Zn), an O that was chosen at random, apart from its cell's others", "that_O_in_the_perfect_film": {"its_metals_(and_how_many_O_each_has)": "Zn at 1.92 Å (4 O), In at 2.07 Å (5 O), In at 2.20 Å (6 O)", "Bader_charge_e": -1.27, "electron's_potential_energy_over_the_mean_at_O_eV": 0.5, "atoms_within_3.5_Å_xyz": "O 0.00 0.00 0.00; Zn -1.21 1.42 -0.45; In -0.85 -1.26 1.41; In 1.79 1.27 -0.04; O 0.15 2.58 0.60; Zn 1.44 -2.17 -0.62; O 2.68 -0.66 -0.13; O -0.07 -2.89 0.33; Zn 0.23 1.82 2.43; O -1.14 0.54 2.90; O -1.18 1.77 -2.43; O -2.35 -0.88 -2.12; O 2.20 0.93 2.34; O -2.90 -1.50 1.15"}, "cell's_gap_eV": {"r²SCAN": 1.52, "HSE06": 2.63, "DD-PBE0": 3.61, "HISS": 3.57, "HSE06, relaxed": 2.67}, "calculated_static_permittivity_in_the_correction": 12.3, "charges": [{"charge": "+2", "starting_structures": "27, of which 2 went to another place or bonding", "film's_change": {"furthest_move": "O by 1.68 Å", "move_over_0.5_Å": "4 O and 1 In", "bonds_broken": "2 In–O", "bonds_made": "3 In–O and 2 Zn–O"}, "atoms_within_3.5_Å_xyz": "Zn -1.48 1.30 -0.37; O -2.09 -0.47 0.15; O 0.09 2.26 0.52; In 1.97 1.46 -0.05; O 2.40 -0.59 -0.13; In -1.24 -1.50 1.67; Zn 1.40 -2.34 -0.55; O -0.23 -2.80 0.33; Zn 0.23 1.73 2.49; O -1.19 1.67 -2.31; O -1.15 0.45 2.92; O 2.20 1.02 2.33", "formation_energy_eV": {"r²SCAN": 2.4, "HSE06": 2.52, "DD-PBE0": 3.39, "HISS": 3.46, "HSE06, relaxed": 2.57}, "of_which_the_images'_correction_in_r²SCAN_eV": 0.34}, {"charge": "+1", "starting_structures": "2, of which 1 gave electrons to the conduction band", "trapped_electrons": {"of_the_highest_filled_level": "In with 4 O has 24% (and gains 0.42 e), Zn with 3 O has 16% (and gains 0.19 e)", "closest_of_those_metals": "In–Zn at 3.23 Å, against 3.29 in the perfect film"}, "film's_change": {"furthest_move": "O by 0.56 Å", "move_over_0.5_Å": "1 O", "bonds_made": "1 In–O and 1 Ga–O"}, "trapped_electrons'_Kohn–Sham_level_eV": {"r²SCAN": -0.88, "HSE06": -1.47, "DD-PBE0": -2.35, "HISS": -2.02, "HSE06, relaxed": -1.42}, "formation_energy_eV": {"r²SCAN": 3.57, "HSE06": 3.66, "DD-PBE0": 4.14, "HISS": 4.45, "HSE06, relaxed": 3.69}, "of_which_the_images'_correction_in_r²SCAN_eV": 0.14}, {"charge": "0", "starting_structures": "33, of which 9 gave electrons to the conduction band", "trapped_electrons": {"of_the_highest_filled_level": "In with 4 O has 22% (and gains 0.71 e), Zn with 3 O has 18% (and gains 0.39 e)", "closest_of_those_metals": "In–Zn at 2.72 Å, against 3.29 in the perfect film"}, "film's_change": {"furthest_move": "O by 0.57 Å", "move_over_0.5_Å": "1 O", "bonds_made": "1 In–O and 1 Ga–O"}, "atoms_within_3.5_Å_xyz": "Zn -1.23 1.13 -0.26; In -0.93 -1.11 1.26; In 1.96 1.42 -0.04; O 0.18 2.41 0.57; O 2.49 -0.62 -0.15; O -0.14 -2.81 0.21; Zn 1.47 -2.35 -0.67; O -1.13 1.64 -2.25; Zn 0.26 1.78 2.50; O -2.34 -1.01 -2.03; O -1.16 0.65 3.08; O 2.24 0.98 2.31", "trapped_electrons'_Kohn–Sham_level_eV": {"r²SCAN": -0.88, "HSE06": -1.51, "DD-PBE0": -2.39, "HISS": -2.03, "HSE06, relaxed": -1.57}, "formation_energy_eV": {"r²SCAN": 3.03, "HSE06": 2.84, "DD-PBE0": 2.91, "HISS": 3.3, "HSE06, relaxed": 2.84}}], "level_(+2/0)_from_the_conduction_edge_eV": {"r²SCAN": 0.32, "HSE06": 0.16, "DD-PBE0": -0.24, "HISS": -0.08, "HSE06, relaxed": 0.14}, "stable_charge_at_the_conduction_edge,_before_any_hop": {"r²SCAN": "+2", "HSE06": "+2", "DD-PBE0": "0", "HISS": "0", "HSE06, relaxed": "+2"}, "those_methods_agree_on_it": false, "levels_with_every_charge_at_the_chosen_site_eV": {"(+2/+1)": {"r²SCAN": 1.17, "HSE06": 1.14, "DD-PBE0": 0.75, "HISS": 0.99, "HSE06, relaxed": 1.12}, "(+1/0)": {"r²SCAN": -0.53, "HSE06": -0.82, "DD-PBE0": -1.23, "HISS": -1.15, "HSE06, relaxed": -0.85}}, "correlation_energy_U_there,_the_second_electron's_level_less_the_first's_eV": {"r²SCAN": -1.71, "HSE06": -1.96, "DD-PBE0": -1.98, "HISS": -2.13, "HSE06, relaxed": -1.97}, "notes": ["At charge +2, the film doesn't go back once the defect is undone, but in r²SCAN stays 0.24 eV over where it began."], "note_on_the_runs": "A run of rough relaxations has up to four, with the time of all and the steps of the longest.", "run_times": ["rough r²SCAN relaxations of a search, in our DFT code, 27 runs (167 to 168 atoms): 43 to 580 s each on 8 vCPUs (AMD EPYC, Intel Xeon).", "relaxations with a learned potential, and not DFT, 2 runs (167 atoms): 6 to 8 s each on one shared H100.", "r²SCAN relaxation and single point, in our DFT code, 5 runs (167 to 168 atoms): 221 to 480 s each on 8 vCPUs (AMD EPYC).", "single points in HSE06, DD-PBE0, HISS, with the search for lower states, in our DFT code, 4 runs (167 to 168 atoms): 38 to 135 s each on one H200.", "HSE06 relaxation and single point, in our DFT code, 4 runs (167 to 168 atoms): 26 to 53 s each on one H200.", "the molecule O₂ in each method, in our DFT code (2 atoms): 69 s on one H200.", "r²SCAN force constants by finite differences, in our DFT code (168 atoms): 241 s on 8 vCPUs (AMD EPYC).", "r²SCAN relaxation and single point, in our DFT code (168 atoms): 14 s on one H100.", "single points in r²SCAN, HSE06, DD-PBE0, HISS, with the search for lower states, in our DFT code (168 atoms): 129 s on one H100.", "single points in HSE06, with the search for lower states, in our DFT code (168 atoms): 36 s on one H200."]}